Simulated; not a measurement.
{"formula": "Mg2Hf2Zr", "space_group": "I4/mmm", "property": "relaxed structure and formation energy", "method": {"name": "r²SCAN", "program": "dft", "known_error": "On alloys and other crystals with few anions or none in our tests, it missed measured formation enthalpies by 0.05 eV per atom and volumes by 1.5% on average. Its competing phases and elements may have used any of our builds. Put on one zero, their energies agreed within 0.13 meV per atom in nine of ten, but about one magnetic run in fifty ended in another state."}, "notes": ["A learned potential took the relaxation's first steps, and DFT finished it. No distortion of lower symmetry was looked for, except any that an order of spins or orbitals brings, so the crystal may be unstable against one.", "The values with spin–orbit coupling rest on a further run, with no atom moved. All the others leave it out.", "The hull is built from a list of measured and predicted phases of these elements, in the same method. Most of those were relaxed by a learned potential and then loosely by DFT, which in a few left the potential's cell as it was.", "In our tests the cohesive energies of 22 transition metals missed by 0.4 eV per atom on average, and a compound carries its elements' errors in proportion.", "The states at the Fermi level are averaged over about 0.1 eV.", "The formation energy is relative to hcp Mg, hcp Hf and ω-Zr (lower in r²SCAN than its usual form).", "Our list of phases has no other structure of this formula, so none was compared."], "structure": {"cell": {"a": 3.167, "c": 22.275}, "sites": [["Mg", "4e", 0, 0, 0.2012], ["Hf", "4e", 0, 0, 0.4005], ["Zr", "2a", 0, 0, 0]], "relaxed_in": "r²SCAN", "before_relaxation": {"source": "a calculated one from the Alexandria database", "space_group": "I4/mmm", "cell": {"a": 3.173, "c": 22.328}, "sites": [["Mg", "4e", 0, 0, 0.201], ["Hf", "4e", 0, 0, 0.4009], ["Zr", "2a", 0, 0, 0]]}}, "values": {"formation_energy_eV_per_atom": 0.035, "energy_above_hull_meV_per_atom": 49, "cohesive_energy_eV_per_atom": 4.33, "band_gap_eV": 0.0, "states_at_fermi_level_per_eV_per_atom": 0.66, "unenhanced_sommerfeld_coefficient_mJ_per_K2_per_mol_of_atoms": 1.55, "density_g_per_cm3": 7.39, "volume_Å3_per_atom": 22.34, "magnetic_order": "none", "formation_energy_with_spin_orbit_eV_per_atom": 0.036, "band_gap_with_spin_orbit_eV": 0.0, "states_at_fermi_level_with_spin_orbit_per_eV_per_atom": 0.67, "dimensions_of_bonding": 3, "is_polar": false, "nearest_neighbours_Å": {"Mg–Mg": 3.12, "Hf–Zr": 3.15}, "neighbours": {"Mg": "8 Mg (4 at 3.12 and 4 at 3.17 Å) and 4 Hf at 3.19 Å [cuboctahedron]", "Hf": "4 Zr at 3.15 Å, 4 Hf at 3.17 Å and 4 Mg at 3.19 Å [cuboctahedron]", "Zr": "8 Hf at 3.15 Å and 4 Zr at 3.17 Å [cuboctahedron]"}, "lowest_mixture_of_other_formulas": [{"formula": "MgHf", "space_group": "P4/nmm", "share_of_atoms": 0.6, "formation_energy_eV_per_atom": -0.007, "structure_is_from": "Alexandria"}, {"formula": "Mg2HfZr2", "space_group": "I4/mmm", "share_of_atoms": 0.25, "formation_energy_eV_per_atom": -0.023, "structure_is_from": "Alexandria"}, {"formula": "HfZr2", "space_group": "P6/mmm", "share_of_atoms": 0.15, "formation_energy_eV_per_atom": -0.03, "structure_is_from": "OQMD"}], "energy_above_that_mixture_meV_per_atom": 49}, "notes_on_the_results": {"notes": ["No lower state came from starting with parallel or opposed spins."]}, "run_times": {"relaxation_and_ground_state": ["The learned potential PET-MAD, first guess at the structure, which DFT may not use (5 atoms): 16 s on 4 vCPUs (AMD EPYC).", "r²SCAN single point, 11 runs: from 6 s (5 atoms, 288 k-points, light settings) to 22 s (10 atoms, 144 k-points, spin-polarised, light settings) on 4 vCPUs (AMD EPYC), summing to 2.0 min.", "r²SCAN single point (10 atoms, 196 k-points, spin-polarised, light settings): 12 s on 16 vCPUs (AMD EPYC).", "r²SCAN relaxation (5 atoms, 324 k-points, 5 steps): 13 s on 4 vCPUs (AMD EPYC).", "r²SCAN relaxation (5 atoms, 1,024 k-points, 5 steps): 9 s on 16 vCPUs (AMD EPYC).", "r²SCAN single point with band energies (5 atoms, 400 k-points, bands at 198 k-points): 14 s on 4 vCPUs (AMD EPYC).", "r²SCAN single point with density of states (5 atoms, 243 k-points, 1,944-point k-mesh for the density of states): 9 s on 4 vCPUs (AMD EPYC).", "r²SCAN+SOC single point with density of states (5 atoms, 243 k-points, 1,944-point k-mesh for the density of states): 14 s on 16 vCPUs (AMD EPYC).", "Together these used 21 vCPU-minutes."]}}